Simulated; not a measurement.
{"formula": "C12H12Cl2CuN2O10", "space_group": "P-1", "property": "relaxed structure and formation energy", "method": {"name": "r²SCAN+rVV10", "program": "dft", "known_error": "On molecular and organic crystals with hydrogen in our tests, none with a Hubbard U, it put 14 formation energies 0.1 eV per atom below their measured enthalpies, and made volumes 5% too small, on average. Its competing phases and elements may have used any of our builds. Put on one zero, their energies agreed within 0.13 meV per atom in nine of ten, but about one magnetic run in fifty ended in another state."}, "notes": ["The hull is built from a list of measured and predicted phases of these elements, in the same method. Most of those were relaxed by a learned potential and then loosely by DFT, which in a few left the potential's cell as it was.", "In our tests the cohesive energies of 22 transition metals missed by 0.4 eV per atom on average, and a compound carries its elements' errors in proportion.", "The formation energy leaves out zero-point energy, which matters with so much hydrogen.", "The cohesive energy is relative to free atoms, and not to free molecules.", "An organic compound can lie far above the hull and still keep, since its bonds change only over high barriers.", "The groups are judged by their atoms' distances, and leave out bonds to metals.", "A label such as N1 counts that element's sites, in the structure's order.", "The formation energy is relative to N₂ molecules, H₂ molecules, fcc Cu, graphite, O₂ molecules and Cl₂ molecules.", "Our list of phases has no other structure of this formula, so none was compared.", "r²SCAN binds monovalent Cu in oxides too weakly against divalent Cu and the metal, by about 0.1 eV for each Cu atom in our test against measurement. So it makes Cu₂O unstable against CuO and Cu, though the real one is stable.", "Without a U, the gap in r²SCAN+rVV10 of a compound with moments on an open d shell can be several times too narrow.", "r²SCAN+rVV10 can choose the wrong magnetic order, or give one to a crystal that really has none."], "caution": "Some of these results are doubtful; see the notes after them.", "structure": {"cell": {"a": 7.657, "b": 10.39, "c": 10.626, "alpha": 76.58, "beta": 74.75, "gamma": 81.15}, "sites": [["N", "2i", 0.0995, 0.4309, 0.2583], ["N", "2i", 0.3401, 0.23, 0.2004], ["H", "2i", 0.0335, 0.7537, 0.0014], ["H", "2i", 0.0644, 0.7919, 0.4136], ["H", "2i", 0.0875, 0.4791, 0.6018], ["H", "2i", 0.1358, 0.2692, 0.7617], ["H", "2i", 0.1678, 0.6937, 0.513], ["H", "2i", 0.1754, 0.0084, 0.4103], ["H", "2i", 0.2624, 0.6452, 0.8223], ["H", "2i", 0.3023, 0.0435, 0.4906], ["H", "2i", 0.3273, 0.9605, 0.9642], ["H", "2i", 0.3678, 0.7786, 0.1558], ["H", "2i", 0.4751, 0.453, 0.7652], ["H", "2i", 0.4804, 0.0501, 0.2614], ["Cu", "2i", 0.1547, 0.2549, 0.3649], ["C", "2i", 0.0147, 0.4676, 0.7052], ["C", "2i", 0.053, 0.6627, 0.0727], ["C", "2i", 0.041, 0.3493, 0.7962], ["C", "2i", 0.1746, 0.556, 0.0315], ["C", "2i", 0.1938, 0.4416, 0.1297], ["C", "2i", 0.2795, 0.5576, 0.8985], ["C", "2i", 0.3205, 0.3322, 0.0979], ["C", "2i", 0.398, 0.4513, 0.867], ["C", "2i", 0.4235, 0.3356, 0.9664], ["C", "2i", 0.4278, 0.8765, 0.9505], ["C", "2i", 0.4494, 0.7748, 0.0562], ["C", "2i", 0.4643, 0.1289, 0.1773], ["O", "2i", 0.0552, 0.8572, 0.7191], ["O", "2i", 0.052, 0.7126, 0.4853], ["O", "2i", 0.0827, 0.0585, 0.0856], ["O", "2i", 0.1273, 0.9347, 0.2924], ["O", "2i", 0.1632, 0.0438, 0.7557], ["O", "2i", 0.1888, 0.071, 0.4627], ["O", "2i", 0.3213, 0.3298, 0.4887], ["O", "2i", 0.3622, 0.6524, 0.5731], ["O", "2i", 0.4729, 0.8641, 0.5227], ["O", "2i", 0.4985, 0.2529, 0.6493], ["Cl", "2i", 0.0055, 0.9758, 0.7757], ["Cl", "2i", 0.496, 0.2661, 0.512]], "relaxed_in": "r²SCAN+rVV10", "before_relaxation": {"source": "a measured one from the Crystallography Open Database", "space_group": "P-1", "cell": {"a": 7.788, "b": 10.423, "c": 10.806, "alpha": 76.57, "beta": 75.23, "gamma": 79.8}, "sites": [["N", "2i", 0.0977, 0.4358, 0.2538], ["N", "2i", 0.3412, 0.235, 0.1967], ["H", "2i", 0.0258, 0.7493, 0.0116], ["H", "2i", 0.054, 0.774, 0.4343], ["H", "2i", 0.0844, 0.4698, 0.6224], ["H", "2i", 0.131, 0.2718, 0.7719], ["H", "2i", 0.143, 0.692, 0.514], ["H", "2i", 0.189, 0.02, 0.418], ["H", "2i", 0.2564, 0.6404, 0.8356], ["H", "2i", 0.286, 0.055, 0.489], ["H", "2i", 0.3398, 0.9457, 0.9665], ["H", "2i", 0.3836, 0.7746, 0.1409], ["H", "2i", 0.4557, 0.4605, 0.7821], ["H", "2i", 0.4845, 0.0623, 0.2433], ["Cu", "2i", 0.1573, 0.2586, 0.3589], ["C", "2i", 0.0191, 0.462, 0.7104], ["C", "2i", 0.0448, 0.6691, 0.0724], ["C", "2i", 0.0477, 0.3434, 0.7998], ["C", "2i", 0.1684, 0.5619, 0.032], ["C", "2i", 0.1907, 0.4481, 0.1276], ["C", "2i", 0.2716, 0.5637, 0.9013], ["C", "2i", 0.3197, 0.3376, 0.096], ["C", "2i", 0.3908, 0.4577, 0.8698], ["C", "2i", 0.4197, 0.3413, 0.9676], ["C", "2i", 0.4281, 0.8718, 0.9527], ["C", "2i", 0.4522, 0.7702, 0.0553], ["C", "2i", 0.4661, 0.1334, 0.1731], ["O", "2i", 0.0451, 0.8569, 0.7204], ["O", "2i", 0.0475, 0.71, 0.495], ["O", "2i", 0.0846, 0.0492, 0.0943], ["O", "2i", 0.1233, 0.9295, 0.2999], ["O", "2i", 0.1616, 0.0377, 0.7503], ["O", "2i", 0.2025, 0.0765, 0.4552], ["O", "2i", 0.3244, 0.336, 0.4769], ["O", "2i", 0.3653, 0.6526, 0.5749], ["O", "2i", 0.4739, 0.8599, 0.5137], ["O", "2i", 0.4878, 0.2736, 0.6416], ["Cl", "2i", 0.0024, 0.9784, 0.7707], ["Cl", "2i", 0.4935, 0.2738, 0.5089]]}}, "values": {"formation_energy_eV_per_atom": -0.225, "energy_above_hull_meV_per_atom": 583, "cohesive_energy_eV_per_atom": 4.47, "band_gap_eV": 2.06, "gap_is_direct": false, "least_direct_gap_eV": 2.19, "density_g_per_cm3": 2.01, "volume_Å3_per_atom": 10.12, "magnetic_order": "ferromagnetic", "kind_of_order_is_decided_in_this_method": false, "net_moment_μB_per_formula_unit": 1.0, "covalent_groups_of_non_metals_per_formula_unit": {"C12H8N2": 1, "H2O": 2, "ClO4": 2}, "dimensions_of_bonding": 0, "is_polar": false, "nearest_neighbours_Å": {"H–O": 0.97, "H–C": 1.08, "N–C": 1.32, "C–C": 1.36, "O–Cl": 1.44, "N–Cu": 1.96}, "neighbours": {"N1 and N2": "2 C at 1.32 to 1.35 Å (119° apart) and 1 Cu at 1.96 to 1.98 Å", "H1, H3, H4, H7, H9, H10, H11 and H12": "1 C at 1.08 to 1.09 Å", "H2 and H6": "1 O at 0.98 Å, facing 1 O at 1.75 to 1.76 Å (O–H···O 165 to 169°)", "H5": "1 O at 0.98 Å, facing 1 O at 1.73 Å (O–H···O 175°)", "H8": "1 O at 0.97 Å, facing 1 O at 2.05 Å (O–H···O 135°)", "Cu": "2 N at 1.96 and 1.98 Å and 4 O (2 at 1.97 to 1.98 and 2 at 2.37 to 2.56 Å) [CuN₂O₄ octahedron, uneven bonds, angles 80 to 103°]", "C1 and C12": "1 H at 1.08 Å, 1 N at 1.32 to 1.33 Å and 1 C at 1.40 Å (N–C–C 122°)", "C2, C3, C6, C8, C10 and C11": "1 H at 1.08 to 1.09 Å and 2 C at 1.36 to 1.43 Å (C–C–C 119 to 121°)", "C4 and C9": "3 C at 1.41 to 1.43 Å", "C5 and C7": "1 N at 1.35 Å and 2 C at 1.41 to 1.42 Å", "O1 and O7": "1 Cl at 1.45 Å and 1 Cu at 2.37 to 2.56 Å (Cl–O–Cu 124 to 126°)", "O2 and O6": "2 H at 0.97 to 0.98 Å (106 to 108° apart) and 1 Cu at 1.97 to 1.98 Å", "O3, O4, O5, O8, O9 and O10": "1 Cl at 1.44 to 1.49 Å", "Cl1 and Cl2": "4 O at 1.44 to 1.49 Å"}, "shortest_distances_of_other_pairs_Å": {"Cu–C": 2.76}, "lowest_mixture_of_other_formulas": [{"formula": "CO2", "space_group": "Pa-3", "share_of_atoms": 0.308, "formation_energy_eV_per_atom": -1.384, "structure_is_from": "the Materials Project"}, {"formula": "NH4Cl", "space_group": "P-43m", "share_of_atoms": 0.308, "formation_energy_eV_per_atom": -0.706, "structure_is_from": "the Materials Project"}, {"formula": "C", "share_of_atoms": 0.205}, {"formula": "H2O", "space_group": "R-3", "share_of_atoms": 0.154, "formation_energy_eV_per_atom": -1.067, "structure_is_from": "the Materials Project"}, {"formula": "Cu", "share_of_atoms": 0.026}], "energy_above_that_mixture_meV_per_atom": 583}, "measured": ["Measured at 100 K: a = 7.788 Å, b = 10.423 Å, c = 10.806 Å, α = 76.57°, β = 75.23° and γ = 79.80° (Kaabi et al., Acta Crystallographica E, 2010; COD 2228064). The relaxed volume is 3.5% smaller. In the measured cell, the relaxed fractional coordinates put every atom within 0.27 Å of its measured place."], "notes_on_the_results": {"notes": ["DFT reaches this structure both by itself and after a learned potential has taken the relaxation's first steps. No distortion of lower symmetry was looked for, except any that an order of spins or orbitals brings, so the crystal may be unstable against one.", "The lowest orders that were compared lie within 1 meV per magnetic atom of each other, so in this method the crystal would order only below about 10 K, if at all, unless other pairs of spins couple more strongly.", "Through its 2 N and 4 O, Cu shares corners with 2 Cl. Through its 4 O, each Cl shares a corner with 1 Cu. That count leaves out C.", "The strongest bonds, judged by their lengths, form separate CuC₁₂O₆N₂H₁₂Cl and ClO₄ groups, and the shortest contact between those is H–O at 1.73 Å. That joins two of one kind of part, and not parts of different kinds. Between atoms other than H it is Cu–O at 2.56 Å.", "The magnetic order is undecided, since the lowest states are too close to rank with confidence.", "The band gap runs from the top of the valence bands at the zone-boundary point k = (0, 0.5, 0) in the majority spin to the bottom of the conduction bands at the zone-boundary point k = (0.5, 0, 0) in the other. The least direct gap within one spin lies at a point near k = (−0.33, 0.11, 0.33). Here k is in the reciprocal axes of the conventional cell."]}, "run_times": {"relaxation_and_ground_state": ["The learned potential PET-MAD, first guess at the structure, which DFT may not use (78 atoms): 61 s on 4 vCPUs (AMD EPYC).", "r²SCAN+rVV10 single point, 23 runs: from 13 s (78 atoms, 12 k-points, spin-polarised, light settings) to 49 s (156 atoms, 4 k-points, spin-polarised, light settings) on 16 vCPUs (Intel Xeon), summing to 10 min.", "r²SCAN+rVV10 relaxation, 4 runs (78 atoms, spin-polarised): from 51 s (8 k-points, 10 steps) to 2.6 min (12 k-points, 12 steps) on 16 vCPUs (Intel Xeon), summing to 6.4 min.", "r²SCAN+rVV10 single point with band energies, 2 runs (78 atoms, 60 k-points, spin-polarised): 3.0 min (bands at 76 k-points) and 3.6 min (bands at 86 k-points) on 16 vCPUs (Intel Xeon).", "Together these used 6.3 vCPU-hours."]}}